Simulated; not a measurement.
{"formula": "Tm2S3", "space_group": "Pnma", "property": "effective masses", "method": {"name": "r²SCAN without spin–orbit coupling or phonons, as the bare bands' conductivity masses, averaged over each edge's carriers at 300 K", "program": "Our DFT code and BoltzTraP2 26.3.1", "known_error": "We have no test with 4f electrons in the core, and in our tests against HSE06 with spin–orbit coupling, r²SCAN's mean masses were 8% off for the electrons of 12 semiconductors and 13% off for the holes of nine, which were mostly too light."}, "notes": ["A carrier's mass is the harmonic mean over directions.", "The distance to the next band is the least at one k-point, among the states within 0.1 eV of the edge.", "Real 4f levels, which are left out, can lie within the gap, and then take the place of a band edge.", "The remaining notes are on the crystal's structure and ground state.", "A real form can lie above another if it is made at high pressure or temperature. DFT can also misrank two forms, as r²SCAN puts rutile above anatase, and hcp Co above bcc.", "Tm is calculated as trivalent, with its 4f electrons held in the core, so their moment and levels are left out. Its PAW file is pslibrary's, regenerated with an added f projector that was set by agreement with VASP.", "Tm's empty 4f level may really lie below the conduction band, and narrow the gap."], "caution": "The crystal's structure or ground state is in some doubt; see the notes after the results.", "values": {"electron_mass_mₑ": 0.45, "electron_masses_by_direction_mₑ": {"along b": 0.35, "along c": 0.48, "along a": 0.57}, "electron_density_of_states_mass_mₑ": 0.45, "effective_density_of_conduction_states_at_300_K_per_cm3": 7.6e+18, "conduction_bottom_at": "Γ", "distance_to_the_next_conduction_band_eV": 0.92, "hole_mass_mₑ": 0.73, "hole_masses_by_direction_mₑ": {"along c": 0.42, "along a": 0.86, "along b": 1.8}, "hole_density_of_states_mass_mₑ": 0.81, "effective_density_of_valence_states_at_300_K_per_cm3": 1.8e+19, "valence_top_at": "Γ", "distance_to_the_next_valence_band_eV": 0.22}, "structure": {"cell": {"a": 10.459, "b": 3.796, "c": 10.377}, "sites": [["Tm", "4c", 0.0106, 0.25, 0.1868], ["Tm", "4c", 0.1916, 0.25, 0.5038], ["S", "4c", 0.1185, 0.25, 0.9442], ["S", "4c", 0.2736, 0.25, 0.1937], ["S", "4c", 0.4537, 0.25, 0.8728]], "relaxed_in": "r²SCAN", "starting_structure": "a calculated one from the Materials Project"}, "ground_state": {"method": "r²SCAN", "program": "our DFT code", "energy_above_hull_meV_per_atom": 29, "magnetic_order_without_4f_moments": "none"}, "notes_on_the_results": {"notes": ["The remaining notes are on the crystal's structure and ground state.", "The crystal lies 29 meV per atom above another structure of this formula, a measured one (COD 1537163) in space group Ia-3.", "At its size, the gap in r²SCAN is typically 20 to 40% too narrow, by our tests, and can be under half the real one."]}, "run_times": {"this_property": ["Our DFT code, r²SCAN single point with band energies, 6 runs (20 atoms, 72 k-points): from 11 s (bands at 32 k-points) to 28 s (bands at 320 k-points) on 16 vCPUs (AMD EPYC), summing to 2.1 min.", "BoltzTraP2, band interpolation and Boltzmann transport (20 atoms, 5 bands, 456 irreducible k-points): 11 s on 4 vCPUs (AMD EPYC).", "Together these used 35 vCPU-minutes."]}}